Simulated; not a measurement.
{"formula": "Nd2Ta2O7Cl2", "space_group": "C2/m", "property": "quasiparticle band gap", "method": {"name": "G₀W₀ from r²SCAN, without phonons or spin–orbit coupling, but for the values that name the coupling", "program": "our DFT code", "known_error": "In our tests on 47 oxides of early transition metals, G₀W₀ from r²SCAN was nearly always too wide: by 0.3 eV on average against ten band gaps, and by 1.2 against 37 edges of absorption. With Ti, V or Cr that is probably partly because our basis is incomplete."}, "notes": ["The 4f electrons of Nd are held in the core, so this is the gap between the other bands, and any 4f level inside it is missed. There is no harder PAW file with that core, so every run has the usual one for Nd.", "Spin–orbit coupling on Ta can narrow the gap by tenths of an eV or more where its p or d states form a band edge, above all a degenerate one.", "Excitons absorb light below this gap: by some tens of meV in a covalent semiconductor, by up to several tenths of an eV in an oxide, and by 1 to 4 eV where molecular ions or separate groups, such as NO₂⁻ or VO₄³⁻, hold them.", "Our DFT code gives the quasiparticle levels, and our own scripts extrapolate them in plane waves and k-points and interpolate them onto a denser mesh of k-points.", "Coordinates of k are in the reciprocal axes of the conventional cell.", "The remaining notes are on the crystal's structure and ground state.", "Nd is calculated as trivalent, with its 4f electrons held in the core, so their moment and levels are left out. Its PAW file is pslibrary's, regenerated with an added f projector that was set by agreement with VASP.", "The ground state's values with spin–orbit coupling are our DFT code's without it, plus the changes that VASP finds in r²SCAN, since our DFT code can't add it with our PAW files that hold 4f electrons in the core."], "structure": {"cell": {"a": 15.408, "b": 3.923, "c": 6.912, "beta": 113.61}, "sites": [["Nd", "4i", 0.3085, 0, 0.3358], ["Ta", "4i", 0.0344, 0, 0.2977], ["O", "2a", 0, 0, 0], ["O", "4i", 0.0809, 0, 0.6528], ["O", "4i", 0.1741, 0, 0.4298], ["O", "4i", 0.4553, 0, 0.6638], ["Cl", "4i", 0.3219, 0, 0.9333]], "relaxed_in": "r²SCAN", "starting_structure": "a calculated one from the Materials Project"}, "values": {"band_gap_eV": 5.08, "gap_type": "indirect", "valence_top_at": "near k = (0, 0.48, 0)", "conduction_bottom_at": "zone-boundary point k = (1, 0, 0)", "least_direct_gap_eV": 5.35, "least_direct_gap_at": "Γ", "numerical_error_eV": 0.1, "quasiparticle_weight_at_valence_top": 0.76, "quasiparticle_weight_at_conduction_bottom": 0.81, "gap_between_the_same_states_in_r²SCAN_eV": 3.68, "gap_between_the_same_states_with_bare_exchange_eV": 13.9, "band_gap_with_spin_orbit_eV": 5.02, "least_direct_gap_with_spin_orbit_eV": 5.27}, "ground_state": {"method": "r²SCAN", "program": "our DFT code", "energy_above_hull_meV_per_atom": 0, "band_gap_eV": 3.67, "band_gap_with_spin_orbit_eV": 3.61, "magnetic_order_without_4f_moments": "none"}, "notes_on_the_results": {"notes": ["On 36 k-points, with the screening and the empty bands cut off at 100 eV, G₀W₀'s gap is an unconverged 4.74 eV. Extrapolating the mesh, from 15 and 36 points, changes that by −0.01 eV. Extrapolating the basis, by runs with harder PAW files and cutoffs of up to 260 eV on a coarser mesh, and by a remainder that is fitted to higher cutoffs in small cells, changes it by +0.34 eV. An edge lies between the mesh's points, where the correction is interpolated. The numerical error is about ±0.10 eV, mostly from the basis.", "The gap with spin–orbit coupling is G₀W₀'s, less the 0.06 eV that the coupling takes from the gap in VASP's r²SCAN on this structure. That is only an estimate. The least direct gap with it is estimated in the same way. The coupling can't be added in our DFT code, since our PAW files with 4f electrons in the core are only scalar-relativistic."]}, "run_times": {"this_property": ["Our DFT code, G₀W₀@r²SCAN quasiparticle energies with their ground state, 4 runs (13 atoms): from 8 s (4 k-points, 487 bands, 100 eV screening cutoff) to 38 s (15 k-points, 487 bands, 100 eV screening cutoff) on 4 vCPUs, summing to 95 s.", "Our DFT code, G₀W₀@r²SCAN quasiparticle energies with their ground state, 2 runs (13 atoms): 41 s (36 k-points, 487 bands, 100 eV screening cutoff) and 50 s (4 k-points, 1,888 bands, 260 eV screening cutoff) on 16 vCPUs (Intel Xeon).", "Our DFT code, r²SCAN single point with band energies (13 atoms, 48 k-points, bands at 15 k-points): 8 s on 4 vCPUs (Intel Xeon).", "Together these used 31 vCPU-minutes."]}}